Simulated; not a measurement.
{"property": "core-level binding energies and their shifts (XPS)", "molecule": "Cu(hfac)(vtms)", "molecule_name": "(hexafluoroacetylacetonato)(vinyltrimethylsilane)copper", "structure_from": "One conformer of a single free molecule, which r²SCAN+rVV10 in our DFT code relaxed from the learned potential OrbMol's. Some such vapours are largely dimers, and some of these compounds may never have been made.", "series": ["Core levels of compounds of Cu, as free molecules, changing the ligands"], "definition": "A binding energy is the energy that takes one electron out of that atom's core shell, with the other electrons relaxed and the nuclei held, as in the main line of an X-ray photoelectron spectrum (XPS). It counts from the vacuum level. A shift is this line less the other, so that a positive one is a higher binding energy. Its initial-state part is the change in the depth of the shell's Kohn–Sham level without a hole, and its final-state part is the rest, which is negative where the hole is better screened. Satellites, multiplets and vibrations are left out.", "method": "Plane-wave PAW DFT in VASP 6.6.1, in r²SCAN, HSE06, RPBE and PBEsol, all on that one structure, with a cutoff of 450 eV, real-space projectors, Gaussian smearing of 0.05 eV and a cube 21 Å wide, with the Coulomb kernel cut off. The PAW files are Cu, F, C, O, H and Si_GW. Each energy is the difference of two self-consistent total energies, with and without the hole (ΔSCF). The hole is spherical and has no spin, and the rest of the core is frozen. The runs have no spin. The electron leaves the molecule. With a hole the bands' fillings are held, with few or no empty bands, so VASP's warnings of too few bands and of their order are expected. The energy is minimised until a step gains under 3 meV, or for at most 40 steps (twice, if those still gain over 30), in PBEsol from the ground state's orbitals, and then in each other functional from the last one's. That aims at the state which grows out of the ground state, though where the hole pulls an empty level down, electrons can drift into it. Charges are Bader's, from critic2, and count the hole's own. They're only a rough guide to a shift, since a hole makes its atom's basin swell, and the border between two atoms of one element moves easily.", "scale": "The calculation gives only differences, so each functional is made to match one measured line of each element, which no shift depends on: Cu 2p3/2 at 932.7 eV from the Fermi level in copper (as given by the X-Ray Data Booklet), with HSE06 made to match r²SCAN on Cu(hfac)(vtms) gas instead; F 1s at 694.31 eV in HF gas (as given by Beach, 1985); C 1s at 290.84 eV in CH4 gas (as given by Wang and Chong, 2025); O 1s at 539.9 eV in H2O gas (as given by Ozaki et al., 2016); Si 2p3/2 at 107.1 eV in SiH4 gas (our estimate from the 107.3 eV that Ozaki et al., 2016 give for Si 2p, which we take for the doublet's centre). ", "known_errors": "Our lab check was on free molecules. r²SCAN missed 90 measured shifts between two gases or two atoms of one by 0.14 eV on average, or 7% of their mean size (HSE06 by 0.16 eV, RPBE by 0.21 eV and PBEsol by 0.17 eV), and by 0.8 at most, and had the right sign in 86 of the 86 of 0.2 eV or more. That met our own marks. It didn't cover all of this molecule's elements. A transition metal's own line in a compound is less sure: r²SCAN missed 6 measured shifts of Ti, Cr, Fe and Co between gases by 0.45 eV on average, or 18% (HSE06 by 0.30 eV). The scale of Cu is set in a metallic crystal, and carries over to other materials less well. On such scales r²SCAN's binding energies of gases were off from measurements by -0.1 to +0.1 eV for Sn, -1.2 to -0.3 eV for Ti, -1.1 to -0.3 eV for Cr, +0.3 to +0.4 eV for Fe and +0.2 to +0.9 eV for Co (at most 0.3%), and no other element was tested. A distance between such a line and another element's has that error too, and shifts between like compounds should be surer. On the molecules by which we chose the PAW files, r²SCAN's shifts differed on average from those of all-electron PySCF, whose whole core relaxes, by 0.09 eV for Cu (16%; 3 molecules; 0.10 eV in the final-state part alone), 0.03 eV for F (3%; 8 molecules; 0.01 eV in the final-state part alone), 0.05 eV for C (1%; 10 molecules; 0.03 eV in the final-state part alone), 0.03 eV for O (2%; 8 molecules; 0.05 eV in the final-state part alone) and 0.18 eV for Si (7%; 6 molecules; 0.11 eV in the final-state part alone). A line also depends on its structure: bonds 0.02 Å shorter moved one molecule's Hf 4f by 0.22 eV.", "lines": [{"line": "Cu 2p3/2", "atom": "Cu1", "which_is": "Cu bonded to 2 O and 2 C", "atoms_like_it_with_itself": 1, "bond_lengths_ang": {"O": [1.92, 1.92], "C": [1.96, 1.96]}, "binding_energy_eV": {"r²SCAN": 939.68, "HSE06": 939.68, "RPBE": 939.55, "PBEsol": 939.71}, "in_r²SCAN": {"bader_charge_without_and_with_the_hole_e": [0.79, 1.27]}}, {"line": "F 1s", "atom": "F2", "which_is": "F bonded to C", "atoms_like_it_with_itself": 6, "bond_lengths_ang": {"C": [1.34]}, "binding_energy_eV": {"r²SCAN": 693.86, "HSE06": 693.91, "RPBE": 693.64, "PBEsol": 693.84}, "shifts": [{"from": "free HF's F bonded to H", "eV": {"r²SCAN": -0.44, "HSE06": -0.4, "RPBE": -0.67, "PBEsol": -0.47}, "initial-state_part_in_r²SCAN_eV": 1.31, "final-state_part_in_r²SCAN_eV": -1.75}], "in_r²SCAN": {"bader_charge_without_and_with_the_hole_e": [-0.66, 0.07], "range_of_the_like_atoms'_initial-state_shifts_from_this_one_eV": [-0.03, 0.1]}}, {"line": "C 1s", "atom": "C3", "which_is": "C bonded to 3 F and C", "atoms_like_it_with_itself": 2, "bond_lengths_ang": {"F": [1.34, 1.34, 1.34], "C": [1.54]}, "binding_energy_eV": {"r²SCAN": 298.12, "HSE06": 298.4, "RPBE": 297.7, "PBEsol": 297.92}, "shifts": [{"from": "free CH4's C bonded to 4 H", "eV": {"r²SCAN": 7.28, "HSE06": 7.56, "RPBE": 6.86, "PBEsol": 7.09}, "initial-state_part_in_r²SCAN_eV": 7.79, "final-state_part_in_r²SCAN_eV": -0.51}], "in_r²SCAN": {"bader_charge_without_and_with_the_hole_e": [1.86, 0.9]}}, {"line": "C 1s", "atom": "C4", "which_is": "C bonded to O and 2 C", "atoms_like_it_with_itself": 2, "bond_lengths_ang": {"O": [1.26], "C": [1.4, 1.54]}, "binding_energy_eV": {"r²SCAN": 293.28, "HSE06": 293.55, "RPBE": 292.94, "PBEsol": 293.2}, "shifts": [{"from": "free CH4's C bonded to 4 H", "eV": {"r²SCAN": 2.44, "HSE06": 2.71, "RPBE": 2.1, "PBEsol": 2.36}, "initial-state_part_in_r²SCAN_eV": 4.01, "final-state_part_in_r²SCAN_eV": -1.57}], "in_r²SCAN": {"bader_charge_without_and_with_the_hole_e": [0.88, -0.26]}}, {"line": "O 1s", "atom": "O5", "which_is": "O bonded to C and Cu", "atoms_like_it_with_itself": 2, "bond_lengths_ang": {"C": [1.26], "Cu": [1.92]}, "binding_energy_eV": {"r²SCAN": 538.16, "HSE06": 538.04, "RPBE": 537.94, "PBEsol": 538.22}, "shifts": [{"from": "free H2O's O bonded to 2 H", "eV": {"r²SCAN": -1.74, "HSE06": -1.86, "RPBE": -1.96, "PBEsol": -1.68}, "initial-state_part_in_r²SCAN_eV": 0.97, "final-state_part_in_r²SCAN_eV": -2.71}], "in_r²SCAN": {"bader_charge_without_and_with_the_hole_e": [-1.16, -0.7]}}, {"line": "C 1s", "atom": "C6", "which_is": "C bonded to H and 2 C", "atoms_like_it_with_itself": 1, "bond_lengths_ang": {"H": [1.08], "C": [1.39, 1.4]}, "binding_energy_eV": {"r²SCAN": 290.72, "HSE06": 290.73, "RPBE": 290.5, "PBEsol": 290.74}, "shifts": [{"from": "free CH4's C bonded to 4 H", "eV": {"r²SCAN": -0.12, "HSE06": -0.11, "RPBE": -0.34, "PBEsol": -0.1}, "initial-state_part_in_r²SCAN_eV": 1.39, "final-state_part_in_r²SCAN_eV": -1.51}], "in_r²SCAN": {"bader_charge_without_and_with_the_hole_e": [0.01, -1.24]}}, {"line": "C 1s", "atom": "C7", "which_is": "C bonded to 2 H, C and Cu", "atoms_like_it_with_itself": 1, "bond_lengths_ang": {"H": [1.09, 1.09], "C": [1.4], "Cu": [1.96]}, "binding_energy_eV": {"r²SCAN": 290.66, "HSE06": 290.79, "RPBE": 290.53, "PBEsol": 290.7}, "shifts": [{"from": "free CH4's C bonded to 4 H", "eV": {"r²SCAN": -0.18, "HSE06": -0.05, "RPBE": -0.31, "PBEsol": -0.13}, "initial-state_part_in_r²SCAN_eV": 1.47, "final-state_part_in_r²SCAN_eV": -1.65}], "in_r²SCAN": {"bader_charge_without_and_with_the_hole_e": [-0.1, -1.2]}}, {"line": "C 1s", "atom": "C8", "which_is": "C bonded to H, C, Si and Cu", "atoms_like_it_with_itself": 1, "bond_lengths_ang": {"H": [1.09], "C": [1.4], "Si": [1.88], "Cu": [1.96]}, "binding_energy_eV": {"r²SCAN": 290.15, "HSE06": 290.3, "RPBE": 290.06, "PBEsol": 290.29}, "shifts": [{"from": "free CH4's C bonded to 4 H", "eV": {"r²SCAN": -0.69, "HSE06": -0.54, "RPBE": -0.78, "PBEsol": -0.55}, "initial-state_part_in_r²SCAN_eV": 1.1, "final-state_part_in_r²SCAN_eV": -1.79}], "in_r²SCAN": {"bader_charge_without_and_with_the_hole_e": [-0.81, -1.41]}}, {"line": "Si 2p3/2", "atom": "Si9", "which_is": "Si bonded to 4 C", "atoms_like_it_with_itself": 1, "bond_lengths_ang": {"C": [1.86, 1.87, 1.87, 1.88]}, "binding_energy_eV": {"r²SCAN": 105.97, "HSE06": 106.02, "RPBE": 105.89, "PBEsol": 105.99}, "shifts": [{"from": "free SiH4's Si bonded to 4 H", "eV": {"r²SCAN": -1.13, "HSE06": -1.08, "RPBE": -1.21, "PBEsol": -1.11}, "initial-state_part_in_r²SCAN_eV": -0.29, "final-state_part_in_r²SCAN_eV": -0.84}], "in_r²SCAN": {"bader_charge_without_and_with_the_hole_e": [2.79, 1.85]}}, {"line": "C 1s", "atom": "C10", "which_is": "C bonded to 3 H and Si", "atoms_like_it_with_itself": 3, "bond_lengths_ang": {"H": [1.09, 1.09, 1.09], "Si": [1.87]}, "binding_energy_eV": {"r²SCAN": 289.91, "HSE06": 289.94, "RPBE": 289.86, "PBEsol": 289.96}, "shifts": [{"from": "free CH4's C bonded to 4 H", "eV": {"r²SCAN": -0.93, "HSE06": -0.9, "RPBE": -0.98, "PBEsol": -0.88}, "initial-state_part_in_r²SCAN_eV": 0.12, "final-state_part_in_r²SCAN_eV": -1.05}], "in_r²SCAN": {"bader_charge_without_and_with_the_hole_e": [-0.67, -1.38], "range_of_the_like_atoms'_initial-state_shifts_from_this_one_eV": [-0.16, 0.07]}}], "agreement_of_the_functionals": {"shifts_whose_sign_they_agree_on": 7, "shifts_whose_sign_they_disagree_on": 0, "other_shifts_within_0.1_eV_of_zero_in_one_or_more": 2, "their_mean_span": "0.32 eV, or 19% of the shifts' mean size"}, "structure": {"about": "In Å. The atoms with lines are numbered.", "atoms": ["Cu1 0.00 0.00 0.00", "F2 1.00 4.39 -0.99", "C3 -3.95 1.34 -0.33", "C4 -2.42 1.34 -0.45", "O5 -1.89 0.30 0.02", "C6 -1.80 2.43 -1.05", "C7 0.43 -1.75 0.76", "C8 1.60 -1.09 0.34", "Si9 2.46 -1.37 -1.30", "C10 3.58 -2.86 -1.14", "F 0.95 3.38 -2.91", "C 0.20 3.75 -1.86", "F -0.72 4.62 -2.29", "C -0.41 2.51 -1.19", "O 0.46 1.66 -0.84", "F -4.47 0.29 -0.99", "F -4.32 1.24 0.96", "F -4.52 2.45 -0.82", "H -2.40 3.25 -1.41", "C 1.16 -1.70 -2.61", "C 3.45 0.15 -1.72", "H -0.05 -2.48 0.13", "H 0.15 -1.78 1.81", "H 2.16 -0.57 1.12", "H 0.51 -2.54 -2.35", "H 1.63 -1.94 -3.57", "H 0.53 -0.82 -2.78", "H 4.20 0.36 -0.95", "H 2.81 1.03 -1.81", "H 3.98 0.02 -2.67", "H 3.01 -3.76 -0.89", "H 4.11 -3.05 -2.07", "H 4.32 -2.71 -0.35"]}, "run_times": ["the ground state of a molecule in VASP, in PBEsol and then RPBE and then r²SCAN and then HSE06 (33 atoms): 735 s on 16 vCPUs (AMD EPYC).", "a core hole of a molecule in VASP, in PBEsol and then RPBE and then r²SCAN and then HSE06, 10 runs (33 atoms): 664 to 3,048 s each on 16 vCPUs (AMD EPYC, Intel Xeon)."]}